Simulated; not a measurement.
{"material": "amorphous Sn₅₂In₃₈Zn₁₀ oxide", "nominal_atomic_percent": {"In": 14.02, "O": 63.1, "Sn": 19.19, "Zn": 3.69}, "how_its_cells_were_made": "The learned potential PET-MAD-S 1.6 cooled 6 melts of about 99 atoms (starting temperature 3400 to 3900 K) at 75 to 260 K/ps, with its pressure corrected to DFT's, to 45% of their starting temperature, and then to 300 K in a few ps. VASP, in r²SCAN+rVV10 without spin, then relaxed each glass's atoms and volume at 0 K. Springs kept the hot anions from pairing. So fast a quench leaves more disorder than a real glass has, and the composition may really crystallise or unmix.", "cell": "Number 2 of 6. One cell's values scatter about the glass's.", "atoms_in_the_cell": {"In": 14, "O": 62, "Sn": 19, "Zn": 3}, "structure": {"method": "A learned potential's quench, last relaxed in r²SCAN+rVV10 by our DFT code.", "cubic_cell_side_angstrom": 10.834, "positions_angstrom": {"In": [[8.99, 6.0, 1.64], [5.84, 10.0, 3.12], [2.69, 1.24, 3.32], [9.03, 9.62, 8.06], [8.51, 9.33, 0.71], [6.59, 1.68, 8.28], [7.44, 4.32, 10.3], [3.43, 3.15, 6.24], [0.5, 0.7, 6.71], [6.85, 4.53, 6.31], [7.41, 2.66, 2.7], [10.03, 6.47, 9.29], [2.56, 6.33, 3.75], [3.22, 0.57, 8.85]], "O": [[2.81, 9.68, 7.46], [9.74, 0.16, 0.72], [9.26, 2.28, 3.62], [3.32, 4.61, 4.77], [8.16, 2.69, 0.78], [5.59, 3.25, 1.76], [9.47, 5.14, 10.69], [9.25, 4.87, 5.87], [7.09, 9.09, 4.84], [7.02, 6.07, 0.47], [0.74, 7.55, 10.36], [9.47, 7.45, 7.54], [0.78, 5.56, 4.83], [9.34, 7.39, 4.52], [1.76, 8.5, 3.11], [5.15, 0.49, 9.36], [0.25, 10.06, 8.36], [4.13, 2.13, 4.43], [3.05, 3.19, 1.84], [1.5, 4.61, 10.47], [1.36, 0.17, 2.1], [7.23, 5.54, 8.43], [4.21, 5.39, 0.09], [7.73, 5.49, 3.13], [1.74, 5.79, 1.9], [6.88, 0.87, 3.81], [6.32, 7.98, 2.58], [2.26, 1.89, 7.45], [10.79, 2.07, 8.7], [0.01, 4.72, 8.11], [5.0, 7.6, 7.54], [2.89, 2.4, 9.94], [5.67, 8.18, 10.45], [4.41, 9.59, 4.88], [7.09, 8.95, 7.82], [9.38, 0.06, 6.43], [4.01, 10.66, 2.23], [8.42, 3.02, 9.01], [1.78, 0.24, 5.04], [7.85, 2.63, 6.56], [4.53, 5.9, 2.84], [0.98, 2.6, 3.3], [8.16, 0.37, 9.29], [10.31, 4.61, 2.53], [3.47, 7.8, 1.16], [3.11, 7.29, 9.25], [5.94, 0.35, 6.68], [2.43, 9.98, 10.29], [9.66, 8.01, 1.87], [8.55, 8.12, 9.85], [3.12, 7.33, 5.5], [0.08, 2.71, 6.0], [5.79, 3.16, 9.75], [9.74, 10.45, 3.48], [5.36, 3.07, 6.92], [6.37, 6.4, 5.68], [0.55, 8.59, 5.43], [0.1, 2.37, 0.72], [1.28, 7.12, 7.5], [6.85, 10.37, 1.27], [6.36, 3.59, 4.35], [2.92, 4.62, 7.74]], "Sn": [[3.26, 6.56, 7.37], [9.37, 1.7, 10.28], [9.54, 3.35, 7.36], [10.42, 3.87, 4.39], [4.31, 3.35, 0.18], [10.56, 6.71, 6.09], [10.58, 8.68, 3.56], [10.46, 1.16, 2.35], [5.34, 6.84, 1.21], [1.6, 8.7, 8.87], [1.1, 3.89, 1.55], [1.51, 3.46, 8.8], [6.7, 7.36, 8.95], [2.56, 9.55, 1.43], [5.74, 9.22, 6.38], [7.32, 7.12, 4.16], [4.63, 3.96, 3.39], [2.5, 9.26, 5.43], [2.4, 6.4, 0.08]], "Zn": [[5.8, 10.14, 10.57], [8.37, 0.21, 4.86], [5.96, 1.77, 5.35]]}}, "density": {"method": "The volume that VASP's r²SCAN+rVV10 gave after the learned potential's quench.", "known_error": "It was 4% from the measured density (root mean square) in 45 oxide glasses and dense films.", "g_per_cm3": 6.6}, "thermal_conductivity": {"method": "Calculated by the harmonic theory of Allen and Feldman, in r²SCAN+rVV10 without spin, by our plane-wave PAW DFT code. That relaxed the cell's atoms again at its volume, to 0.003 eV/Å, and found its force constants by perturbation theory, at 500 eV and Γ. They were interpolated to 4×4×4 wavevectors, with the long-ranged forces of the Born charges. A mode's diffusivity sums its couplings to the others by the heat flux, and we gave that sum's delta function a Gaussian's standard deviation of 1 meV, which is four spacings of the lower half of the modes. The modes have Bose–Einstein statistics, and the structure is frozen at every temperature. Anharmonicity, the long free paths of sound waves, any electrons' heat and a film's interfaces are left out.", "known_error": "It usually reads low, and it failed its check on films. For about 55 bulk oxide glasses at room temperature, it gave a median 0.8 of the measured value, and 0.65 to 1.1 for eight in ten. About a quarter of those were measured as diffusivities, which we multiplied by our own heat capacities. For 19 oxide and nitride films the median was 0.8 too, but that range was 0.5 to 1.6, and it predicted the changes between one laboratory's films no better than assuming none. In–Zn and In–Ga–Zn oxides read 0.45 to 0.75, and no oxide of Hf or Zr could be checked. Other temperatures are nearly unchecked, and the cold values can be much lower still, as Si₃N₄'s was at 100 K.", "at_300_k_w_per_m_k": 0.8, "along_x_y_and_z_at_300_k_w_per_m_k": [0.749, 0.826, 0.824], "by_temperature_w_per_m_k": {"100 K": 0.454, "150 K": 0.59, "200 K": 0.685, "250 K": 0.752, "300 K": 0.8, "400 K": 0.859, "500 K": 0.891, "600 K": 0.91}}, "dielectric_response": {"method": "Perturbation theory in r²SCAN+rVV10 by our DFT code, on a shifted 2×2×2 mesh, with the ions' part from the harmonic modes at Γ. One soft mode can dominate that part in a cell.", "known_error": "These weren't themselves checked against measurements. In 356 oxide cells both constants were a median 2% above those of a method in VASP, whose static constant erred by about 25% against measured oxides. That one was 1.6 to 1.8 times too high for five of nine films with much La or Zr, and only 0.4 to 0.6 of the four highest measured constants, those of Nb₂O₅, SrTa₂O₆, LaLuO₃ and a bismuth borate.", "electronic_dielectric_constant": 4.38, "static_dielectric_constant": 19.2, "mean_born_charges_e": {"In": 3.35, "O": -2.09, "Sn": 4.01, "Zn": 2.18}}, "notes_on_the_results": {"remarks": ["2 of the 6 melts showed Bragg peaks at first, and ended amorphous only when cooled again, faster."]}, "run_times": ["r²SCAN+rVV10 relaxation, perturbation theory with a field and Allen–Feldman sums in our DFT code (98 atoms): 665 s on 16 vCPUs (AMD EPYC)."]}